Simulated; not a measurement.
{"formula": "Ba2CaPtO6", "space_group": "Fm-3m", "property": "relaxed structure and formation energy", "method": {"name": "r²SCAN", "program": "our DFT code", "known_error": "On oxides and halides in our tests, it missed measured formation enthalpies by 0.07 eV per atom and volumes by 1% on average. Its competing phases and elements may have used any of our builds. Put on one zero, their energies agreed within 0.13 meV per atom in nine of ten, but about one magnetic run in fifty ended in another state."}, "notes": ["A learned potential took the relaxation's first steps, and DFT finished it. No distortion of lower symmetry was looked for, except any that an order of spins or orbitals brings, so the crystal may be unstable against one.", "The values with spin–orbit coupling rest on a further run, with no atom moved and the spins started along c. All the others leave it out. In our tests on six compounds, our DFT code and VASP differed by 0.01 eV per atom on average in the coupling's effect on the formation energy.", "The hull is built from a list of measured and predicted phases of these elements, in the same method. Most of those were relaxed by a learned potential and then loosely by DFT, which in a few left the potential's cell as it was.", "In our tests the cohesive energies of 22 transition metals missed by 0.4 eV per atom on average, and a compound carries its elements' errors in proportion.", "The states at the Fermi level are averaged over about 0.1 eV.", "The formation energy is relative to bcc Ba, fcc Ca, fcc Pt and O₂ molecules.", "Our list of phases has no other structure of this formula, so none was compared.", "Without a U, r²SCAN can turn an insulating oxide or halide with moments into a metal.", "The magnetic orders were compared without spin–orbit coupling, which is strong on Pt, and can change which is lowest.", "r²SCAN can give a metal moments that are too large, or that the real one lacks, and can choose the wrong order."], "caution": "Some of these results are doubtful; see the notes after them.", "values": {"formation_energy_eV_per_atom": -2.184, "energy_above_hull_meV_per_atom": 0, "cohesive_energy_eV_per_atom": 5.07, "band_gap_eV": 0.0, "states_at_fermi_level_per_eV_per_atom": 0.31, "unenhanced_sommerfeld_coefficient_mJ_per_K2_per_mol_of_atoms": 0.72, "density_g_per_cm3": 6.86, "volume_Å3_per_atom": 14.67, "magnetic_order": "ferromagnetic", "kind_of_order_is_decided_in_this_method": true, "net_moment_μB_per_formula_unit": 2.0, "formation_energy_with_spin_orbit_eV_per_atom": -2.203, "band_gap_with_spin_orbit_eV": 0.0, "states_at_fermi_level_with_spin_orbit_per_eV_per_atom": 0.29, "dimensions_of_bonding": 3, "is_polar": false, "nearest_neighbours_Å": {"Pt–O": 1.94, "Ca–O": 2.24, "Ba–O": 2.96}, "neighbours": {"Ba": "12 O at 2.96 Å [BaO₁₂ cuboctahedron]", "Ca": "6 O at 2.24 Å [CaO₆ octahedron]", "Pt": "6 O at 1.94 Å [PtO₆ octahedron]", "O": "1 Pt at 1.94 Å, 1 Ca at 2.24 Å and 4 Ba at 2.96 Å"}, "shortest_distances_of_other_pairs_Å": {"Ba–Ca": 3.63, "Ba–Pt": 3.63}, "lowest_mixture_of_other_formulas": [{"formula": "Ba3CaPt2O9", "space_group": "C2/c", "share_of_atoms": 0.75, "formation_energy_eV_per_atom": -2.032, "structure_is_by_analogy": true}, {"formula": "BaO2", "space_group": "I4/mmm", "share_of_atoms": 0.15, "formation_energy_eV_per_atom": -2.087, "structure_is_from": "the Materials Project"}, {"formula": "CaO", "space_group": "Fm-3m", "share_of_atoms": 0.1, "formation_energy_eV_per_atom": -3.219, "structure_is_from": "the Materials Project"}], "energy_above_that_mixture_meV_per_atom": -25}, "structure": {"cell": {"a": 8.373}, "sites": [["Ba", "8c", 0.25, 0.25, 0.25], ["Ca", "4a", 0, 0, 0], ["Pt", "4b", 0.5, 0.5, 0.5], ["O", "24e", 0.268, 0, 0]], "relaxed_in": "r²SCAN", "before_relaxation": {"source": "a calculated one from the Open Quantum Materials Database", "space_group": "Fm-3m", "cell": {"a": 8.395}, "sites": [["Ba", "8c", 0.25, 0.25, 0.25], ["Ca", "4a", 0, 0, 0], ["Pt", "4b", 0.5, 0.5, 0.5], ["O", "24e", 0.266, 0, 0]]}}, "notes_on_the_results": {"notes": ["Through its 12 O, Ba shares faces with 6 Ba, 4 Ca and 4 Pt, and corners with 12 Ba. Through its 6 O, Ca shares faces with 8 Ba, and corners with 6 Pt. Through its 6 O, Pt shares faces with 8 Ba, and corners with 6 Ca.", "The relaxed crystal is itself among the listed phases, one from OQMD.", "By the formula's charges, its Pt has four 5d electrons, and in an octahedron spin–orbit coupling usually leaves such an ion with no moment (J = 0). So the real crystal may well have no moments on Pt, and no order of them. In our tests K₂OsBr₆ and Ba₂YIrO₆ kept their moments even with the coupling, though both are really non-magnetic (Warzanowski et al., doi:10.1103/PhysRevB.108.125120, 2023; and Hammerath et al., arXiv:1707.06027, 2017)."]}, "run_times": {"relaxation_and_ground_state": ["The learned potential PET-MAD, first guess at the structure, which DFT may not use (10 atoms): 14 s on 4 vCPUs (Intel Xeon).", "Our DFT code, r²SCAN single point, 12 runs: from 8 s (10 atoms, 6×6×6 k-mesh, light settings) to 22 s (10 atoms, 1,024 k-points, spin-polarised) on 4 vCPUs (AMD EPYC), summing to 2.4 min.", "Our DFT code, r²SCAN single point, 4 runs (spin-polarised): from 6 s (20 atoms, 108 k-points, light settings) to 44 s (40 atoms, 256 k-points) on 16 vCPUs (AMD EPYC), summing to 88 s.", "Our DFT code, r²SCAN relaxation, 5 runs (spin-polarised): from 7 s (10 atoms, 7×7×7 k-mesh, 5 steps) to 25 s (20 atoms, 338 k-points, 4 steps) on 16 vCPUs (AMD EPYC), summing to 81 s.", "Our DFT code, r²SCAN single point with band energies, 2 runs (10 atoms, 1,024 k-points, spin-polarised): 10 s (bands at 17 k-points) and 11 s (bands at 68 k-points) on 16 vCPUs (AMD EPYC).", "Our DFT code, r²SCAN single point with density of states (10 atoms, 5×5×5 k-mesh, 10×10×10 k-mesh for the density of states, spin-polarised): 19 s on 4 vCPUs (AMD EPYC).", "Our DFT code, r²SCAN+SOC single point with density of states (10 atoms, 5×5×5 k-mesh, 10×10×10 k-mesh for the density of states): 48 s on 16 vCPUs (AMD EPYC).", "Together these used 75 vCPU-minutes."]}}